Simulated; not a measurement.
{"formula": "ScHf3Mn8", "space_group": "Cm", "property": "magnetic ground state among collinear orders", "method": {"name": "r²SCAN", "program": "dft", "known_error": "On metals of V to Ni other than oxides and halides in our tests, it told rightly whether a magnet has a net moment or is an antiferromagnet in 82 of 96, made strong magnets' net moments 14% too large on average, and gave moments to 13 of 22 that have no magnetic order. Its competing phases and elements may have used any of our builds. Put on one zero, their energies agreed within 0.13 meV per atom in nine of ten, but about one magnetic run in fifty ended in another state."}, "notes": ["The moments are spins alone, and a site's is that within a sphere whose radius is about 0.4 of its atom's shortest bond.", "A label such as Hf1 counts that element's sites, in the structure's order.", "The values with spin–orbit coupling rest on a further run, with no atom moved and the spins started along c. All the others leave it out.", "The polarisation is averaged over about 0.1 eV.", "Moments that are too large can reverse the polarisation's sign, as they do in iron.", "In our tests r²SCAN made most magnetic metals' net moments too large, a few by over half. A weak moment can be several times too large, and even a large one may not be real.", "r²SCAN's large moments on Mn made several metals' volumes over 5% too large in our tests."], "caution": "Some of these results are doubtful; see the notes after them.", "structure": {"cell": {"a": 8.781, "b": 5.214, "c": 8.935, "beta": 109.5}, "sites": [["Sc", "2a", 0, 0, 0], ["Hf", "2a", 0.1221, 0, 0.3795], ["Hf", "2a", 0.4945, 0, 0.4994], ["Hf", "2a", 0.617, 0, 0.8738], ["Mn", "2a", 0.0428, 0, 0.6881], ["Mn", "2a", 0.3085, 0, 0.9381], ["Mn", "2a", 0.5759, 0, 0.1878], ["Mn", "2a", 0.8071, 0, 0.4375], ["Mn", "4b", 0.2938, 0.2497, 0.6895], ["Mn", "4b", 0.3259, 0.2509, 0.1864]], "relaxed_in": "r²SCAN", "starting_structure": "a calculated one from the Alexandria database"}, "values": {"magnetic_order": "ferrimagnetic", "kind_of_order_is_decided_in_this_method": false, "net_moment_μB_per_formula_unit": 4.67, "magnetisation_T": 0.28, "site_moments_μB": {"Hf1": -0.44, "Hf2": -0.42, "Mn2": -3.14, "Mn4": 3.09, "Mn3": -3.11, "Mn6": 3.16, "Mn1": -3.08, "Mn5": 3.09}, "spin_polarisation_at_fermi_level_percent": 19, "with_spin_orbit": {"sizes_of_spin_moments_μB": {"Hf": {"from": 0.01, "to": 0.44}, "Mn": 3.11}, "net_spin_moment_μB_per_formula_unit": 4.67}, "without_it_on_the_same_k_points": {"sizes_of_spin_moments_μB": {"Hf": {"from": 0.01, "to": 0.44}, "Mn": 3.11}, "net_spin_moment_μB_per_formula_unit": 4.65}, "list_of_orders": [{"order": "spins opposed in 2/3 of the Mn–Mn pairs at 2.57 Å, 62% at 4.45 Å and 1/3 at 4.48 Å", "energy_meV_per_magnetic_atom": -151}, {"order": "spins opposed in 2/3 of the Mn–Mn pairs at 2.57 Å, 2/3 at 4.45 Å and 2/3 at 4.48 Å", "energy_meV_per_magnetic_atom": -143}, {"order": "the ground state's order (spins opposed in 7/12 of the Mn–Mn pairs at 2.57 Å, 4/7 at 4.45 Å and 2/3 at 4.48 Å)", "energy_meV_per_magnetic_atom": -134}, {"order": "spins opposed in 2/3 of the Mn–Mn pairs at 2.57 Å, 1/3 at 4.45 Å and 1/3 at 4.48 Å", "energy_meV_per_magnetic_atom": -129}, {"order": "parallel spins on Mn with Sc and Hf opposed", "energy_meV_per_magnetic_atom": 0}]}, "ground_state": {"method": "r²SCAN", "program": "dft", "energy_above_hull_meV_per_atom": 36}, "notes_on_the_results": {"notes": ["By their coarse meshes of k-points, the list's energies can be several meV off.", "The crystal's relaxation began in space group R3m with 12 atoms in the primitive cell, and didn't keep that symmetry.", "The magnetic order is undecided, since the lowest states are too close to rank with confidence. One of them has a net moment of 0.4 μB per formula unit, and the values are for another. Spins are opposed in all of the Mn3–Mn4 pairs at 2.46 Å and in all of the Mn1–Mn4 pairs at 2.49 Å.", "This is the lowest state found from 67 collinear starts. The list's distances and energies, per Mn, are from rougher runs with fewer k-points, on one structure from earlier in the search, far from the final one. With the two compared states relaxed and with the full k-points, this state lies 147 meV per Mn below the state whose large Mn spins are parallel. The order that is lowest in the list ends 0.9 meV per Mn above this one. The list leaves out further states, from −108 up."]}}